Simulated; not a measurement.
{"formula": "RbV2MoO8", "space_group": "P-1", "property": "effective masses", "method": {"name": "r²SCAN+U without spin–orbit coupling or phonons, as the bare bands' conductivity masses, averaged over each edge's carriers at 300 K", "program": "The DFT code and BoltzTraP2 26.3.1"}, "notes": ["A carrier's mass is the harmonic mean over directions.", "The distance to the next band is the least at one k-point, among the states within 0.1 eV of the edge.", "The moments are held in their order, which a real crystal may have lost at 300 K. Another order, even of nearly the same energy, can halve or double a heavy mass.", "Values are capped at 50 mₑ. A heavier mass is only rough, and the interpolation's noise can make it far too light.", "These masses can depend strongly on the U, and with the same U two codes differed by a quarter in one of our tests. Real carriers in such a crystal may hop as small polarons, which are left out.", "The remaining notes are on the crystal's structure and ground state.", "The gap in r²SCAN+U may be too narrow, but a U on Mo or W can also open a gap in a crystal that is really a metal.", "r²SCAN+U can choose the wrong magnetic order, or give one to a crystal that really has none.", "A U can give moments to a compound with one d electron that really has none, as it does the metal SrVO₃, and VO₂, whose ions really pair.", "With a U, an order of the d orbitals can distort a crystal far more than it really does."], "caution": "Some of these results are doubtful; see the notes after them.", "values": {"electron_mass_mₑ": 2.1, "electron_masses_by_direction_mₑ": {"at 6° from a": 0.81, "at 6° from the normal to the ac plane": 5.0, "at 2° from the normal to the ab plane": 30}, "electron_density_of_states_mass_mₑ": 3.5, "effective_density_of_conduction_states_at_300_K_per_cm3": 1.6e+20, "distance_to_the_next_conduction_band_of_its_spin_eV": 0.37, "hole_mass_mₑ": 4.4, "hole_masses_by_direction_mₑ": {"at 8° from b": 1.7, "at 8° from the normal to the bc plane": 11, "normal to the ab plane": "over 50"}, "hole_density_of_states_mass_mₑ": 9.7, "effective_density_of_valence_states_at_300_K_per_cm3": 7.6e+20, "distance_to_the_next_valence_band_of_its_spin_eV": 1.3}, "structure": {"cell": {"a": 5.348, "b": 5.364, "c": 8.011, "alpha": 86.96, "beta": 87.76, "gamma": 63.2}, "sites": [["Rb", "1a", 0, 0, 0], ["V", "2i", 0.3608, 0.3657, 0.2974], ["Mo", "1b", 0, 0, 0.5], ["O", "2i", 0.2049, 0.2163, 0.4314], ["O", "2i", 0.2204, 0.721, 0.3321], ["O", "2i", 0.2685, 0.8015, 0.6655], ["O", "2i", 0.3098, 0.3284, 0.105]], "relaxed_in": "r²SCAN+U (U = 1 eV on V and 2.7 eV on Mo)", "starting_structure": "a calculated one from the Alexandria database"}, "ground_state": {"method": "r²SCAN+U", "program": "dft", "energy_above_hull_meV_per_atom": 25, "magnetic_order": "antiferromagnetic"}, "notes_on_the_results": {"notes": ["Holes: 1.70 mₑ at 8° from b, 11.3 at 8° from the normal to the bc plane and 1200 normal to the ab plane, with a harmonic mean of 4.43. Their density-of-states mass, with all bands and valleys, is 9.72 mₑ. At the edge's own wavevector, the next band of its spin lies 1.57 eV lower. Among the states within 0.1 eV of the edge, that vertical distance falls to about 1.30 eV.", "The magnetic cell is twice as large as the crystal's primitive cell. That folds the bands, so the next band can be the same one, brought from another wavevector.", "The remaining notes are on the crystal's structure and ground state.", "The crystal's relaxation began in space group P-3m1 with 12 atoms in the primitive cell, and didn't keep that symmetry."], "on_the_method": {"known_error": "We have no test on magnets or on bands as narrow as its holes', whose masses depend strongly on the functional and the U, and whose real carriers often hop as small polarons."}}, "run_times": {"this_property": ["r²SCAN+U single point with band energies, 6 runs (24 atoms, 90 k-points, spin-polarised): from 28 s (bands at 1 k-point) to 3.3 min (bands at 320 k-points) on 16 vCPUs (Intel Xeon), summing to 10 min.", "BoltzTraP2, band interpolation and Boltzmann transport (24 atoms, 6 bands, 621 irreducible k-points): 7 s on 4 vCPUs (Intel Xeon).", "Together these used 2.7 vCPU-hours."]}}